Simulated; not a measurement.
{"formula": "Nb4VMo3", "space_group": "Pmmm", "property": "magnetic moments under pressure", "method": {"name": "r²SCAN, from cells of slightly less and more volume with the shape and atoms relaxed, at 0 K", "program": "dft", "known_error": "In our tests of r²SCAN on three strongly magnetic metals, the net moment's fall with pressure was within 12% of the measured one in two of them, but three times too small in YFe₂, and in 29 crystals whose d ln m/d ln V was 1 or more, another meta-GGA found no magnetic order in half, and typically differed by a factor of two in the rest."}, "notes": ["The remaining notes are on the crystal's structure and ground state.", "A non-collinear magnetic order, of which none was calculated, may be lower.", "r²SCAN can give a metal moments that are too large, or that the real one lacks, and can choose the wrong order."], "values": {"log_moment_slope_with_log_volume": 4.54, "hydrostatic_bulk_modulus_GPa": 195}, "structure": {"cell": {"a": 3.216, "b": 4.532, "c": 9.086}, "sites": [["Nb", "1a", 0, 0, 0], ["Nb", "1c", 0, 0, 0.5], ["Nb", "2r", 0, 0.5, 0.2511], ["V", "1f", 0.5, 0.5, 0], ["Mo", "1h", 0.5, 0.5, 0.5], ["Mo", "2s", 0.5, 0, 0.2457]], "relaxed_in": "r²SCAN", "starting_structure": "a calculated one from the Alexandria database"}, "ground_state": {"method": "r²SCAN", "program": "dft", "energy_above_hull_meV_per_atom": 25, "magnetic_order": "antiferromagnetic"}, "notes_on_the_results": {"notes": ["With 2% less and more volume (steps of 0.02 in ln V), and the shape and atoms relaxed, in the same magnetic order, the pressure changes by +4.04 and −3.75 GPa, which is a bulk modulus of 195 GPa. Each 1% of volume changes a by 0.32%, b by 0.33% and c by 0.35%.", "The integral of the spin density's size, which is 0.25 μB per atom, changes by −9.61% when squeezed and by +8.55% when stretched, so d ln m/d ln V is 4.54."]}, "run_times": {"this_property": ["r²SCAN relaxation in a fixed cell, 8 runs (16 atoms, 320 k-points, spin-polarised): from 39 s (2 steps) to 91 s (4 steps) on 16 vCPUs (AMD EPYC), summing to 7.7 min."]}}